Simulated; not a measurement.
{"formula": "Ba5SeS4", "space_group": "Immm", "property": "Seebeck coefficient against doping and temperature", "of": {"carriers": "electrons"}, "method": {"name": "Boltzmann equation at a constant relaxation time, on r²SCAN's bands with spin–orbit coupling and without rVV10", "program": "The DFT code and BoltzTraP2 26.3.1", "known_error": "In our only tests with gaps over 1 eV in r²SCAN, on three oxides and TiCoSb, whose gaps reach 2.2 eV, it fell short of all 14 measured coefficients, typically by a third. Our checks add no k-points between the lines that a note describes, so a value can occasionally be off by several times what they show, above all where many bands cross near an edge, as in a supercell."}, "notes": ["Each mass is that of one parabolic band with as many electrons and the same conductivity or Seebeck coefficient.", "The values without an axis are for grains of all orientations side by side.", "While one sign of carrier conducts, the coefficient depends on how the relaxation time changes with energy, and not on its length. The second set of values has scattering in proportion to the density of states, which in doped crystals missed measurements by more, nearly always falling short, and sometimes had the wrong sign.", "The highest power factor is sought among the dopings of 10¹⁷ to 10²¹ per cm³ that give the coefficient the carriers' own sign, and leave the Fermi level within 0.5 eV of the gap.", "Doping only moves the Fermi level in the static crystal's bands, which is crude at 10²¹ per cm³. Phonon drag and polarons are left out, and whether the crystal can be so doped or so heated isn't calculated.", "The remaining notes are on the crystal's structure and ground state.", "The gap in r²SCAN+rVV10 is typically 20 to 30% too narrow, by our tests."], "structure": {"cell": {"a": 4.548, "b": 6.44, "c": 22.755}, "sites": [["Ba", "2a", 0, 0, 0], ["Ba", "4i", 0, 0, 0.1993], ["Ba", "4i", 0, 0, 0.3964], ["Se", "2d", 0.5, 0, 0.5], ["S", "4j", 0.5, 0, 0.1005], ["S", "4j", 0.5, 0, 0.2984]], "relaxed_in": "r²SCAN+rVV10", "starting_structure": "a calculated one from the Alexandria database"}, "values": {"net_doping_per_cm3": [1e+18, 1e+19, 1e+20, 1e+21], "seebeck_coefficient_microvolt_per_K": {"300 K": [-501, -305, -128, -34], "600 K": [-591, -394, -205, -64], "900 K": [-645, -447, -254, -92]}, "seebeck_coefficient_with_scattering_by_density_of_states_microvolt_per_K": {"300 K": [-457, -262, -96, -21], "600 K": [-546, -349, -164, -41], "900 K": [-598, -401, -210, -61]}, "seebeck_coefficient_by_axis_microvolt_per_K": {"a": {"300 K": [-504, -308, -130, -32], "600 K": [-592, -395, -204, -63], "900 K": [-644, -446, -252, -91]}, "b": {"300 K": [-501, -305, -128, -33], "600 K": [-591, -393, -203, -65], "900 K": [-644, -446, -253, -93]}, "c": {"300 K": [-497, -300, -124, -35], "600 K": [-591, -394, -206, -65], "900 K": [-648, -450, -257, -92]}}, "conductivity_over_relaxation_time_1e18_per_ohm_m_s": {"300 K": [0.062, 0.62, 6.0, 57], "600 K": [0.06, 0.6, 5.9, 57], "900 K": [0.059, 0.59, 5.8, 56]}, "conductivity_over_relaxation_time_by_axis_1e18_per_ohm_m_s": {"a": {"300 K": [0.062, 0.62, 6.2, 58], "600 K": [0.062, 0.62, 6.1, 57], "900 K": [0.06, 0.6, 6.0, 57]}, "b": {"300 K": [0.065, 0.65, 6.4, 59], "600 K": [0.063, 0.63, 6.2, 59], "900 K": [0.062, 0.62, 6.1, 58]}, "c": {"300 K": [0.058, 0.58, 5.5, 56], "600 K": [0.055, 0.55, 5.4, 55], "900 K": [0.054, 0.54, 5.4, 54]}}, "fermi_level_above_the_conduction_band_bottom_eV": {"300 K": [-0.08, -0.02, 0.06, 0.33], "600 K": [-0.23, -0.1, 0.03, 0.32], "900 K": [-0.39, -0.21, -0.01, 0.31]}, "conductivity_mass_in_electron_masses": {"300 K": [0.45, 0.46, 0.47, 0.49], "600 K": [0.47, 0.47, 0.48, 0.49], "900 K": [0.48, 0.48, 0.48, 0.5]}, "seebeck_mass_in_electron_masses": {"300 K": [1.1, 1.1, 1.1, 1.1], "600 K": [1.1, 1.1, 1.1, 1.1], "900 K": [1.1, 1.1, 1.1, 1.1]}, "highest_power_factor_over_relaxation_time_1e10_W_per_m_K2_s": {"300 K": 9.8, "600 K": 29, "900 K": 52}, "doping_at_that_power_factor_per_cm3": {"300 K": 9e+19, "600 K": 3e+20, "900 K": 5e+20}, "seebeck_coefficient_at_that_power_factor_microvolt_per_K": {"300 K": -135, "600 K": -124, "900 K": -134}, "gap_of_these_bands_eV": 2.39}, "ground_state": {"method": "r²SCAN+rVV10", "program": "dft", "energy_above_hull_meV_per_atom": 4, "magnetic_order": "none"}, "notes_on_the_results": {"notes": ["The bands have a gap of 2.39 eV, against a gap of 2.47 eV without spin–orbit coupling.", "Within 0.3 eV of their bottom, the conduction bands have minima at the zone-boundary point k = (0.5, 0, 0.5) (2 valleys), at the zone-boundary point k = (0, 0, 1) (one valley) and at a point near k = (0.44, 0, 0.01) (2 valleys, 0.11 eV higher). Here k is in the reciprocal axes of the conventional cell. Valleys with a barrier of under 15 meV between them count as one. Where two bands cross, the interpolation can make the crossing look like a valley.", "The sums count the calculated bands' states within 1.2 eV of the band edges, with BoltzTraP2's limit on the Fermi function's argument (fd._FD_XMAX) set to 60. For the second set, our script finds the mean squared velocity at each energy in bins of 0.005 meV, on up to eight randomly shifted k-meshes.", "BoltzTraP2 interpolated the bands from 848 k-points that symmetry leaves distinct, and misses further points near the edges by about 1 meV. The crystal's lattice planes lie up to 11.4 Å apart, so each k-point near a band edge was put on a line of 16 across the zone, at right angles to those planes. As a check, the sums were repeated with lines of half as many, and with a Fourier series that is smoother from one line to the next, each time with other random shifts. That changes the given tables of Seebeck coefficients and conductivities by 2% or less, with a coefficient's size taken as at least 86 μV/K and at most 500."]}, "run_times": {"this_property": ["r²SCAN single point, 2 runs (10 atoms): 11 s (25 k-points) and 19 s (120 k-points) on 4 vCPUs (AMD EPYC).", "r²SCAN single point with band energies, 2 runs (10 atoms, 25 k-points): 11 s (bands at 20 k-points) and 16 s (bands at 52 k-points) on 4 vCPUs (AMD EPYC).", "r²SCAN+SOC single point with band energies, 3 runs (10 atoms, 25 k-points): from 13 s (bands at 32 k-points) to 51 s (bands at 163 k-points) on 16 vCPUs (AMD EPYC), summing to 1.7 min.", "r²SCAN+SOC single point with band energies, 3 runs (10 atoms, 25 k-points): from 98 s to 1.9 min (both of those: bands at 192 k-points) on 16 vCPUs (Intel Xeon), summing to 5.3 min.", "BoltzTraP2, band interpolation and Boltzmann transport, 3 runs (10 atoms, 17 bands): from 29 s (444 irreducible k-points) to 34 s (848 irreducible k-points) on 4 vCPUs (AMD EPYC), summing to 97 s.", "BoltzTraP2, band interpolation and search for valleys (10 atoms, 17 bands, 277 irreducible k-points): 3 s on 4 vCPUs (AMD EPYC).", "Together these used 2.0 vCPU-hours."]}}